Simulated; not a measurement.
{"formula": "Sc5ZrZn3", "space_group": "P6_3/mcm", "property": "altermagnetism and spin splitting", "method": {"name": "r²SCAN", "program": "dft", "known_error": "Its classing of a given order agreed with a second analysis for all 137 antiferromagnets in our tests, so it is as sure as the calculated order and structure."}, "notes": ["The remaining notes are on the crystal's structure and ground state.", "r²SCAN can give a metal moments that are too large, or that the real one lacks, and can choose the wrong order."], "caution": "The crystal's structure or ground state is in some doubt; see the notes after the results.", "structure": {"cell": {"a": 8.242, "c": 6.223}, "sites": [["Sc", "4d", "1/3", "2/3", 0], ["Sc", "6g", 0.3292, 0, 0.25], ["Zr", "2b", 0, 0, 0], ["Zn", "6g", 0.6624, 0, 0.25]], "relaxed_in": "r²SCAN", "starting_structure": "a calculated one from the Alexandria database"}, "values": {"is_altermagnet": false, "largest_spin_moment_within_a_sphere_μB": 0.65, "best_other_order_less_best_altermagnet_meV_per_magnetic_atom": -8.6}, "ground_state": {"method": "r²SCAN", "program": "dft", "energy_above_hull_meV_per_atom": 60, "magnetic_order": "antiferromagnetic", "kind_of_order_is_decided_in_this_method": false}, "notes_on_the_results": {"notes": ["In the calculated order, spins are parallel out to 6.22 Å, and opposed in 2/3 of the Zr–Zr pairs at 8.24 Å and in 2/3 at 8.81 Å. The real crystal's pattern can be another.", "It isn't an altermagnet, since a translation takes one spin's atoms to the other's, which makes the two spins' bands the same at every k-point. Of the orders that were searched, the best altermagnet lies 8.6 meV per Zr higher. That compares the best order of each sort on the structure and k-points of the search's rougher runs, and so leaves out what each gains by relaxing.", "The remaining notes are on the crystal's structure and ground state.", "The magnetic order is undecided, since the lowest states are too close to rank with confidence."]}}